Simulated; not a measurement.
{"formula": "CePdGa6", "space_group": "P4/mmm", "property": "relaxed structure and formation energy", "method": {"name": "r²SCAN", "program": "dft", "known_error": "On alloys and other crystals with few anions or none in our tests, it missed measured formation enthalpies by 0.05 eV per atom and volumes by 1.5% on average."}, "notes": ["A learned potential took the relaxation's first steps, and DFT finished it. No distortion of lower symmetry was looked for, except any that an order of spins or orbitals brings, so the crystal may be unstable against one.", "The hull is built from a list of measured and predicted phases of these elements, in the same method. Most of those were relaxed by a learned potential and then loosely by DFT, which in a few left the potential's cell as it was.", "In our tests the cohesive energies of 22 transition metals missed by 0.4 eV per atom on average, and a compound carries its elements' errors in proportion.", "The states at the Fermi level are averaged over about 0.1 eV.", "A label such as Ga1 counts that element's sites, in the structure's order.", "Our list of phases has no other structure of this formula, so none was compared.", "r²SCAN leaves the 4f electron of trivalent Ce at the Fermi level, which can make an insulator a metal. A partly filled 4f shell has several states in r²SCAN, and a calculation can end in one that is up to 0.1 eV per atom above the lowest.", "r²SCAN can give a metal moments that are too large, or that the real one lacks, and can choose the wrong order.", "The moment on Ce is the spin alone, without the orbital moment, which opposes the spin and is usually larger."], "caution": "Some of these results are doubtful; see the notes after them.", "structure": {"cell": {"a": 4.363, "c": 7.866}, "sites": [["Ce", "1a", 0, 0, 0], ["Pd", "1b", 0, 0, 0.5], ["Ga", "2h", 0.5, 0.5, 0.1522], ["Ga", "4i", 0, 0.5, 0.3282]], "relaxed_in": "r²SCAN", "before_relaxation": {"source": "a calculated one from the Materials Project", "space_group": "P4/mmm", "cell": {"a": 4.341, "c": 7.834}, "sites": [["Ce", "1a", 0, 0, 0], ["Pd", "1b", 0, 0, 0.5], ["Ga", "2h", 0.5, 0.5, 0.1509], ["Ga", "4i", 0, 0.5, 0.3274]]}}, "values": {"formation_energy_eV_per_atom": -0.551, "energy_above_hull_meV_per_atom": 0, "cohesive_energy_eV_per_atom": 3.69, "band_gap_eV": 0.0, "states_at_fermi_level_per_eV_per_atom": 0.33, "unenhanced_sommerfeld_coefficient_mJ_per_K2_per_mol_of_atoms": 0.78, "density_g_per_cm3": 7.37, "volume_Å3_per_atom": 18.72, "magnetic_order": "ferromagnetic", "kind_of_order_is_decided_in_this_method": false, "net_moment_μB_per_formula_unit": 1.07, "dimensions_of_bonding": 3, "is_polar": false, "nearest_neighbours_Å": {"Ga–Ga": 2.39, "Pd–Ga": 2.57, "Ce–Ga": 3.31}, "neighbours": {"Ce": "16 Ga (8 at 3.31 and 8 at 3.38 Å)", "Pd": "8 Ga at 2.57 Å [cube]", "Ga1": "5 Ga (1 at 2.39 and 4 at 2.58 Å) and 4 Ce at 3.31 Å", "Ga2": "2 Pd at 2.57 Å, 7 Ga (2 at 2.58, 1 at 2.70 and 4 at 3.09 Å) and 2 Ce at 3.38 Å"}, "shortest_distances_of_other_pairs_Å": {"Ce–Pd": 3.93}, "lowest_mixture_of_other_formulas": [{"formula": "Ce2PdGa10", "space_group": "I4/mmm", "share_of_atoms": 0.765, "formation_energy_eV_per_atom": -0.548, "structure_is_from": "the Materials Project"}, {"formula": "Pd3Ga7", "space_group": "Im-3m", "share_of_atoms": 0.147, "formation_energy_eV_per_atom": -0.418, "structure_is_from": "the Materials Project"}, {"formula": "CePd3Ga8", "space_group": "R-3m", "share_of_atoms": 0.088, "formation_energy_eV_per_atom": -0.577, "structure_is_from": "the Materials Project"}], "energy_above_that_mixture_meV_per_atom": -19}, "measured": ["The measured magnetic order is antiferromagnetic, with ferromagnetic layers that are coupled antiferromagnetically, down to 1.8 K, by magnetic susceptibility and specific heat, on a single crystal (Ye et al., arXiv:2301.01444, 2023).", "The measured Néel temperature is 5.2 K, by magnetic susceptibility and specific heat, on a single crystal (Ye et al., arXiv:2301.01444, 2023).", "The measured direction of the moments is along c, down to 1.8 K, by magnetic susceptibility, on a single crystal (Ye et al., arXiv:2301.01444, 2023).", "The measured effective moment of the f ion is 2.45 μB, along c, fitted above 100 K, from a Curie–Weiss fit, on a single crystal (Macaluso et al., Journal of Solid State Chemistry, 2005).", "The measured effective moment of the f ion is 2.49 μB, in the basal plane, fitted above 100 K, from a Curie–Weiss fit, on a single crystal (Ye et al., arXiv:2301.01444, 2023).", "A real order can be non-collinear, or repeat over a longer distance than any of the few arrangements that are calculated.", "Measured: saturation moment per atom 0.1375 μB (layered tetragonal, single crystal, in a saturating field, 2 K, SQUID magnetization)."], "notes_on_the_results": {"notes": ["The formation energy is relative to fcc Ce, fcc Pd (ferromagnetic in r²SCAN, unlike the real metal; the moments lower it by about 10 meV per atom) and α-Ga.", "The relaxed crystal is itself among the listed phases, one from the Materials Project, and the Materials Project or the COD lists a sample in its space group.", "The magnetic order is undecided, since the lowest states are too close to rank with confidence.", "A distortion to a lower symmetry strains the crystal by up to 0.5%, which is averaged out in the structure that is given."]}, "run_times": {"relaxation_and_ground_state": ["r²SCAN single point, 9 runs: from 15 s (8 atoms, 294 k-points, light settings) to 99 s (8 atoms, 384 k-points, spin-polarised, light settings) on 4 vCPUs (AMD EPYC), summing to 8.8 min.", "r²SCAN single point, 7 runs (spin-polarised): from 19 s (16 atoms, 196 k-points, light settings) to 87 s (16 atoms, 288 k-points) on 16 vCPUs, summing to 5.1 min.", "r²SCAN relaxation, 6 runs (spin-polarised): from 39 s (8 atoms, 294 k-points, 5 steps) to 3.9 min (16 atoms, 288 k-points, 4 steps) on 16 vCPUs (AMD EPYC), summing to 11 min.", "r²SCAN single point with band energies (8 atoms, 630 k-points, bands at 254 k-points, spin-polarised): 50 s on 16 vCPUs (AMD EPYC).", "Together these used 5.2 vCPU-hours."]}}